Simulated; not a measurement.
{"series": "Wet etching by HF, with 3 further water molecules: Si(OSiH₃)₂R–OSiH₃", "what_changes": "the group R on the centre", "about": "These values are gathered from the members' own records, and the series may have further members that aren't given here. A pair of members is compared in the methods that have both. The methods disagree on it if two put it in opposite orders, each by more than any stated margin, and it's otherwise too close to tell if one is within that margin. Signs are counted likewise. A percentage is null where the mean size is within the margin. Agreement between methods doesn't show that they're right.", "quantities": [{"quantity": "the free-energy barrier at 25 °C, in kJ/mol, as the largest rise from the separate reactants, their complex or an intermediate", "methods_and_checks": ["Each cluster is a free molecule, whose name gives the bond that breaks after a dash, or as atoms 1 and 2 of its SMILES, and one step's rate isn't a film's etch rate. The functionals' values are def2-TZVPD single points by PySCF 2.15.1, in SMD water unless another continuum is named, on B3LYP-D4's structures, which a learned potential proposed, and with B3LYP-D4's vibrations. Any CCSD(T) is Psi4 1.11's DLPNO, with MP2's correction to the basis limit and ωB97M-V's solvation. The separate reactants are the cluster alone, and the etchant with its waters, each at 1 mol/L but for water, which is pure. Every method's barrier is along the path whose top is the lowest found by ωB97M-V, though it may start from a minimum beside that path, and every method's highest free energy is on that same path, which needn't be the lowest by the other methods. These calculations missed their check against measurements. ωB97M-V's barriers are 13 kJ/mol (17%) off on average for molecules in water, and order 49 of 53 clearly different pairs rightly, but its differences are about as far off as the measured ones are large. Against films' etch rates it's 27 kJ/mol (30%) off for Si, Ge and their compounds, and 44 (54%) too low for metals' oxides. It orders only 24 of 35 clear pairs of films rightly, and wrongly makes nitride faster than silica in dilute HF, and Ge slower than Si in H₂O₂."], "members": [{"member": "Si(OSiH₃)₂(OH)–OSiH₃", "note": "Associative.", "ωB97M-V": 58.8, "PBE0-D3(BJ)": 63.3, "r²SCAN-D4": 52.1, "LC-ωPBE-D3(BJ)": 62.5, "CCSD(T)": 72.9, "ωB97M-V in C-PCM": 67.3}, {"member": "Si(OSiH₃)₂(O⁻)–OSiH₃", "note": "Associative.", "ωB97M-V": 50.2, "PBE0-D3(BJ)": 55.1, "r²SCAN-D4": 48.6, "LC-ωPBE-D3(BJ)": 57.1, "ωB97M-V in C-PCM": 44.4}, {"member": "Si(OSiH₃)₂F–OSiH₃", "note": "Associative.", "ωB97M-V": 42.1, "PBE0-D3(BJ)": 51.1, "r²SCAN-D4": 46.0, "LC-ωPBE-D3(BJ)": 48.9, "CCSD(T)": 51.4, "ωB97M-V in C-PCM": 52.9}, {"member": "Si(OSiH₃)₂Cl–OSiH₃", "note": "Associative. Its record lists a doubt.", "ωB97M-V": 52.6, "PBE0-D3(BJ)": 59.7, "r²SCAN-D4": 53.7, "LC-ωPBE-D3(BJ)": 56.6, "ωB97M-V in C-PCM": 61.1}, {"member": "SiH(OSiH₃)₂–OSiH₃", "note": "Associative.", "ωB97M-V": 59.9, "PBE0-D3(BJ)": 63.5, "r²SCAN-D4": 53.8, "LC-ωPBE-D3(BJ)": 61.9, "ωB97M-V in C-PCM": 70.8}, {"member": "Si(OSiH₃)₂(CH₃)–OSiH₃", "note": "Associative.", "ωB97M-V": 71.4, "PBE0-D3(BJ)": 74.7, "r²SCAN-D4": 64.0, "LC-ωPBE-D3(BJ)": 73.7, "CCSD(T)": 87.1, "ωB97M-V in C-PCM": 84.5}, {"member": "Si(OSiH₃)₂(OCH₃)–OSiH₃", "note": "Associative.", "ωB97M-V": 65.6, "PBE0-D3(BJ)": 70.7, "r²SCAN-D4": 58.8, "LC-ωPBE-D3(BJ)": 69.9, "ωB97M-V in C-PCM": 72.2}, {"member": "Si(OPO(OH)₂)(OSiH₃)₂–OSiH₃", "note": "Associative.", "ωB97M-V": 34.0, "PBE0-D3(BJ)": 42.6, "r²SCAN-D4": 30.5, "LC-ωPBE-D3(BJ)": 39.4, "ωB97M-V in C-PCM": 42.5}, {"member": "Si(OSiH₃)₂(SiH₃)–OSiH₃", "note": "Associative.", "ωB97M-V": 57.9, "PBE0-D3(BJ)": 62.3, "r²SCAN-D4": 50.6, "LC-ωPBE-D3(BJ)": 60.6, "ωB97M-V in C-PCM": 71.7}], "agreement": {"margin": 4.0, "all methods": {"on_each_member's_sign": {"agree": 9, "disagree": 0}, "on_each_pair's_order": {"agree": 22, "disagree": 1, "too_close_to_tell": 13}}, "PBE0-D3(BJ) against ωB97M-V": {"on_each_member's_sign": {"agree": 9, "disagree": 0}, "on_each_pair's_order": {"agree": 27, "disagree": 0, "too_close_to_tell": 9}, "mean_difference": 5.61, "mean_absolute_difference_as_percent_of_the_mean_size": 10.3, "mean_absolute_difference_in_changes_between_members_as_percent_of_their_mean_size": 17.8}, "r²SCAN-D4 against ωB97M-V": {"on_each_member's_sign": {"agree": 9, "disagree": 0}, "on_each_pair's_order": {"agree": 26, "disagree": 0, "too_close_to_tell": 10}, "mean_difference": -3.82, "mean_absolute_difference_as_percent_of_the_mean_size": 9.0, "mean_absolute_difference_in_changes_between_members_as_percent_of_their_mean_size": 34.2}, "LC-ωPBE-D3(BJ) against ωB97M-V": {"on_each_member's_sign": {"agree": 9, "disagree": 0}, "on_each_pair's_order": {"agree": 29, "disagree": 0, "too_close_to_tell": 7}, "mean_difference": 4.23, "mean_absolute_difference_as_percent_of_the_mean_size": 7.7, "mean_absolute_difference_in_changes_between_members_as_percent_of_their_mean_size": 15.9}, "ωB97M-V in C-PCM against ωB97M-V": {"on_each_member's_sign": {"agree": 9, "disagree": 0}, "on_each_pair's_order": {"agree": 28, "disagree": 1, "too_close_to_tell": 7}, "mean_difference": 8.32, "mean_absolute_difference_as_percent_of_the_mean_size": 17.6, "mean_absolute_difference_in_changes_between_members_as_percent_of_their_mean_size": 42.7}, "CCSD(T) against ωB97M-V": {"on_each_member's_sign": {"agree": 3, "disagree": 0}, "on_each_pair's_order": {"agree": 3, "disagree": 0}, "mean_difference": 13.0, "mean_absolute_difference_as_percent_of_the_mean_size": 22.7, "mean_absolute_difference_in_changes_between_members_as_percent_of_their_mean_size": 21.8}}}, {"quantity": "the path's highest free energy above the separate reactants at 25 °C, in kJ/mol", "methods_and_checks": ["Each cluster is a free molecule, whose name gives the bond that breaks after a dash, or as atoms 1 and 2 of its SMILES, and one step's rate isn't a film's etch rate. The functionals' values are def2-TZVPD single points by PySCF 2.15.1, in SMD water unless another continuum is named, on B3LYP-D4's structures, which a learned potential proposed, and with B3LYP-D4's vibrations. Any CCSD(T) is Psi4 1.11's DLPNO, with MP2's correction to the basis limit and ωB97M-V's solvation. The separate reactants are the cluster alone, and the etchant with its waters, each at 1 mol/L but for water, which is pure. Every method's barrier is along the path whose top is the lowest found by ωB97M-V, though it may start from a minimum beside that path, and every method's highest free energy is on that same path, which needn't be the lowest by the other methods. These calculations missed their check against measurements. ωB97M-V's barriers are 13 kJ/mol (17%) off on average for molecules in water, and order 49 of 53 clearly different pairs rightly, but its differences are about as far off as the measured ones are large. Against films' etch rates it's 27 kJ/mol (30%) off for Si, Ge and their compounds, and 44 (54%) too low for metals' oxides. It orders only 24 of 35 clear pairs of films rightly, and wrongly makes nitride faster than silica in dilute HF, and Ge slower than Si in H₂O₂."], "members": [{"member": "Si(OSiH₃)₂(OH)–OSiH₃", "ωB97M-V": 58.8, "PBE0-D3(BJ)": 63.3, "r²SCAN-D4": 52.1, "LC-ωPBE-D3(BJ)": 62.5, "CCSD(T)": 72.9, "ωB97M-V in C-PCM": 67.3}, {"member": "Si(OSiH₃)₂(O⁻)–OSiH₃", "ωB97M-V": 18.5, "PBE0-D3(BJ)": 21.6, "r²SCAN-D4": 13.8, "LC-ωPBE-D3(BJ)": 22.3, "ωB97M-V in C-PCM": 2.6}, {"member": "Si(OSiH₃)₂F–OSiH₃", "ωB97M-V": 42.1, "PBE0-D3(BJ)": 51.1, "r²SCAN-D4": 46.0, "LC-ωPBE-D3(BJ)": 48.9, "CCSD(T)": 51.4, "ωB97M-V in C-PCM": 52.9}, {"member": "Si(OSiH₃)₂Cl–OSiH₃", "ωB97M-V": 52.6, "PBE0-D3(BJ)": 59.7, "r²SCAN-D4": 53.7, "LC-ωPBE-D3(BJ)": 56.6, "ωB97M-V in C-PCM": 61.1}, {"member": "SiH(OSiH₃)₂–OSiH₃", "ωB97M-V": 59.9, "PBE0-D3(BJ)": 63.5, "r²SCAN-D4": 53.8, "LC-ωPBE-D3(BJ)": 61.9, "ωB97M-V in C-PCM": 70.8}, {"member": "Si(OSiH₃)₂(CH₃)–OSiH₃", "ωB97M-V": 71.4, "PBE0-D3(BJ)": 74.7, "r²SCAN-D4": 64.0, "LC-ωPBE-D3(BJ)": 73.7, "CCSD(T)": 87.1, "ωB97M-V in C-PCM": 84.5}, {"member": "Si(OSiH₃)₂(OCH₃)–OSiH₃", "ωB97M-V": 65.6, "PBE0-D3(BJ)": 70.7, "r²SCAN-D4": 58.8, "LC-ωPBE-D3(BJ)": 69.9, "ωB97M-V in C-PCM": 72.2}, {"member": "Si(OPO(OH)₂)(OSiH₃)₂–OSiH₃", "ωB97M-V": 31.4, "PBE0-D3(BJ)": 31.3, "r²SCAN-D4": 19.9, "LC-ωPBE-D3(BJ)": 34.6, "ωB97M-V in C-PCM": 36.7}, {"member": "Si(OSiH₃)₂(SiH₃)–OSiH₃", "ωB97M-V": 57.9, "PBE0-D3(BJ)": 62.3, "r²SCAN-D4": 50.6, "LC-ωPBE-D3(BJ)": 60.6, "ωB97M-V in C-PCM": 71.7}], "agreement": {"margin": 4.0, "all methods": {"on_each_member's_sign": {"agree": 8, "disagree": 0, "too_close_to_tell": 1}, "on_each_pair's_order": {"agree": 27, "disagree": 0, "too_close_to_tell": 9}}, "PBE0-D3(BJ) against ωB97M-V": {"on_each_member's_sign": {"agree": 9, "disagree": 0}, "on_each_pair's_order": {"agree": 29, "disagree": 0, "too_close_to_tell": 7}, "mean_difference": 4.44, "mean_absolute_difference_as_percent_of_the_mean_size": 8.8, "mean_absolute_difference_in_changes_between_members_as_percent_of_their_mean_size": 14.9}, "r²SCAN-D4 against ωB97M-V": {"on_each_member's_sign": {"agree": 9, "disagree": 0}, "on_each_pair's_order": {"agree": 30, "disagree": 0, "too_close_to_tell": 6}, "mean_difference": -5.06, "mean_absolute_difference_as_percent_of_the_mean_size": 12.1, "mean_absolute_difference_in_changes_between_members_as_percent_of_their_mean_size": 26.1}, "LC-ωPBE-D3(BJ) against ωB97M-V": {"on_each_member's_sign": {"agree": 9, "disagree": 0}, "on_each_pair's_order": {"agree": 31, "disagree": 0, "too_close_to_tell": 5}, "mean_difference": 3.64, "mean_absolute_difference_as_percent_of_the_mean_size": 7.2, "mean_absolute_difference_in_changes_between_members_as_percent_of_their_mean_size": 8.0}, "ωB97M-V in C-PCM against ωB97M-V": {"on_each_member's_sign": {"agree": 8, "disagree": 0, "too_close_to_tell": 1}, "on_each_pair's_order": {"agree": 31, "disagree": 0, "too_close_to_tell": 5}, "mean_difference": 6.84, "mean_absolute_difference_as_percent_of_the_mean_size": 20.4, "mean_absolute_difference_in_changes_between_members_as_percent_of_their_mean_size": 43.0}, "CCSD(T) against ωB97M-V": {"on_each_member's_sign": {"agree": 3, "disagree": 0}, "on_each_pair's_order": {"agree": 3, "disagree": 0}, "mean_difference": 13.0, "mean_absolute_difference_as_percent_of_the_mean_size": 22.7, "mean_absolute_difference_in_changes_between_members_as_percent_of_their_mean_size": 21.8}}}, {"quantity": "the free energy of the whole reaction with the neutral reagent, between separate molecules with no explicit water at 25 °C, in kJ/mol", "methods_and_checks": ["Each cluster is a free molecule, whose name gives the bond that breaks after a dash, or as atoms 1 and 2 of its SMILES, and one step's rate isn't a film's etch rate. The functionals' values are def2-TZVPD single points by PySCF 2.15.1, in SMD water unless another continuum is named, on B3LYP-D4's structures, which a learned potential proposed, and with B3LYP-D4's vibrations. Any CCSD(T) is Psi4 1.11's DLPNO, with MP2's correction to the basis limit and ωB97M-V's solvation. The separate reactants are the cluster alone, and the etchant with its waters, each at 1 mol/L but for water, which is pure.", "Against eight measured equilibria, ωB97M-V's net reactions are 28 kJ/mol (109%) too favourable for the four in which HF replaces a borate's OH, and 6 (47%) off on average for the rest.", "Against the NBS tables (Wagman et al., J. Phys. Chem. Ref. Data 11, Suppl. 2, 1982), ωB97M-V in SMD hydrates a lone HF 14 kJ/mol (43%) too weakly, and a water 4 kJ/mol (16%) too strongly, which by itself makes the side with HF too high."], "members": [{"member": "Si(OSiH₃)₂(OH)–OSiH₃", "ωB97M-V": -27.0, "PBE0-D3(BJ)": -24.5, "r²SCAN-D4": -29.9, "LC-ωPBE-D3(BJ)": -22.6, "CCSD(T)": -26.2, "ωB97M-V in C-PCM": -24.2}, {"member": "Si(OSiH₃)₂(O⁻)–OSiH₃", "ωB97M-V": -36.9, "PBE0-D3(BJ)": -34.9, "r²SCAN-D4": -39.2, "LC-ωPBE-D3(BJ)": -33.4, "CCSD(T)": -36.3, "ωB97M-V in C-PCM": -35.6}, {"member": "Si(OSiH₃)₂F–OSiH₃", "ωB97M-V": -23.7, "PBE0-D3(BJ)": -21.8, "r²SCAN-D4": -26.6, "LC-ωPBE-D3(BJ)": -19.7, "CCSD(T)": -23.1, "ωB97M-V in C-PCM": -20.4}, {"member": "Si(OSiH₃)₂Cl–OSiH₃", "ωB97M-V": -19.7, "PBE0-D3(BJ)": -17.1, "r²SCAN-D4": -22.8, "LC-ωPBE-D3(BJ)": -15.2, "CCSD(T)": -18.3, "ωB97M-V in C-PCM": -16.5}, {"member": "SiH(OSiH₃)₂–OSiH₃", "ωB97M-V": -27.5, "PBE0-D3(BJ)": -24.4, "r²SCAN-D4": -30.1, "LC-ωPBE-D3(BJ)": -22.9, "CCSD(T)": -25.9, "ωB97M-V in C-PCM": -24.7}, {"member": "Si(OSiH₃)₂(CH₃)–OSiH₃", "ωB97M-V": -31.0, "PBE0-D3(BJ)": -27.9, "r²SCAN-D4": -33.5, "LC-ωPBE-D3(BJ)": -26.1, "CCSD(T)": -29.7, "ωB97M-V in C-PCM": -27.6}, {"member": "Si(OSiH₃)₂(NH₂)–OSiH₃", "ωB97M-V": -33.0, "PBE0-D3(BJ)": -30.6, "r²SCAN-D4": -36.1, "LC-ωPBE-D3(BJ)": -28.5, "CCSD(T)": -32.5, "ωB97M-V in C-PCM": -30.9}, {"member": "Si(OSiH₃)₂(OCH₃)–OSiH₃", "ωB97M-V": -27.8, "PBE0-D3(BJ)": -25.6, "r²SCAN-D4": -30.8, "LC-ωPBE-D3(BJ)": -23.4, "CCSD(T)": -27.2, "ωB97M-V in C-PCM": -25.3}, {"member": "Si(OPO(OH)₂)(OSiH₃)₂–OSiH₃", "ωB97M-V": -23.6, "PBE0-D3(BJ)": -21.7, "r²SCAN-D4": -27.0, "LC-ωPBE-D3(BJ)": -19.0, "CCSD(T)": -23.1, "ωB97M-V in C-PCM": -20.6}, {"member": "Si(OSiH₃)₂(SiH₃)–OSiH₃", "ωB97M-V": -27.3, "PBE0-D3(BJ)": -24.1, "r²SCAN-D4": -29.9, "LC-ωPBE-D3(BJ)": -22.3, "CCSD(T)": -25.4, "ωB97M-V in C-PCM": -24.5}], "agreement": {"margin": 4.0, "all methods": {"on_each_member's_sign": {"agree": 10, "disagree": 0}, "on_each_pair's_order": {"agree": 22, "disagree": 0, "too_close_to_tell": 23}}, "PBE0-D3(BJ) against ωB97M-V": {"on_each_member's_sign": {"agree": 10, "disagree": 0}, "on_each_pair's_order": {"agree": 22, "disagree": 0, "too_close_to_tell": 23}, "mean_difference": 2.49, "mean_absolute_difference_as_percent_of_the_mean_size": 9.0, "mean_absolute_difference_in_changes_between_members_as_percent_of_their_mean_size": 10.4}, "r²SCAN-D4 against ωB97M-V": {"on_each_member's_sign": {"agree": 10, "disagree": 0}, "on_each_pair's_order": {"agree": 23, "disagree": 0, "too_close_to_tell": 22}, "mean_difference": -2.84, "mean_absolute_difference_as_percent_of_the_mean_size": 10.2, "mean_absolute_difference_in_changes_between_members_as_percent_of_their_mean_size": 6.9}, "LC-ωPBE-D3(BJ) against ωB97M-V": {"on_each_member's_sign": {"agree": 10, "disagree": 0}, "on_each_pair's_order": {"agree": 23, "disagree": 0, "too_close_to_tell": 22}, "mean_difference": 4.44, "mean_absolute_difference_as_percent_of_the_mean_size": 16.0, "mean_absolute_difference_in_changes_between_members_as_percent_of_their_mean_size": 8.2}, "CCSD(T) against ωB97M-V": {"on_each_member's_sign": {"agree": 10, "disagree": 0}, "on_each_pair's_order": {"agree": 24, "disagree": 0, "too_close_to_tell": 21}, "mean_difference": 0.98, "mean_absolute_difference_as_percent_of_the_mean_size": 3.5, "mean_absolute_difference_in_changes_between_members_as_percent_of_their_mean_size": 10.2}, "ωB97M-V in C-PCM against ωB97M-V": {"on_each_member's_sign": {"agree": 10, "disagree": 0}, "on_each_pair's_order": {"agree": 24, "disagree": 0, "too_close_to_tell": 21}, "mean_difference": 2.72, "mean_absolute_difference_as_percent_of_the_mean_size": 9.8, "mean_absolute_difference_in_changes_between_members_as_percent_of_their_mean_size": 12.1}}}]}